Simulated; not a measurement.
{"formula": "Sc2Rh5GaB2", "space_group": "P4/mbm", "property": "plasma frequency and Fermi velocity", "method": {"name": "r²SCAN", "program": "The DFT code and BoltzTraP2 26.3.1", "known_error": "In our tests on 28 metals, its plasma frequencies missed the measured ones by 13% in the median and were mostly too high, most of all in the magnets Fe and FeSn, at 1.7 and 2.6 times the measured."}, "notes": ["BoltzTraP2 interpolated the bands from 220 irreducible k-points. The sums over the Fermi surface are at 300 K, without spin–orbit coupling. The plasma frequency is Drude's, unscreened. All electrons are taken to have one mean free path λ, which isn't calculated. Correlations that make electrons heavier are left out."], "values": {"plasma_frequency_eV": 2.55, "rms_fermi_velocity_1e5_m_per_s": 3.65, "resistivity_times_mean_free_path_1e-16_ohm_m2": 29.6, "lowest_plasma_frequency_eV": 2.0, "highest_plasma_frequency_eV": 3.4, "resistivity_times_mean_free_path_along_best_axis_1e-16_ohm_m2": 18.1, "resistivity_times_mean_free_path_along_worst_axis_1e-16_ohm_m2": 43.2}, "structure": {"cell": {"a": 9.256, "c": 3.06}, "sites": [["Sc", "4g", 0.1746, 0.6746, 0], ["Rh", "2c", 0, 0.5, 0.5], ["Rh", "8j", 0.0711, 0.2164, 0.5], ["Ga", "2a", 0, 0, 0], ["B", "4g", 0.3753, 0.8753, 0]], "relaxed_in": "r²SCAN", "starting_structure": "a measured one from the Crystallography Open Database"}, "ground_state": {"method": "r²SCAN", "program": "dft", "energy_above_hull_meV_per_atom": 0, "magnetic_order": "none"}, "notes_on_the_results": {"notes": ["The plasma frequency is 2.00 eV in the ab plane and 3.40 along c, with a root mean square of 2.55.", "The resistivity times λ is 43.2 × 10⁻¹⁶ Ω m² in the ab plane and 18.1 along c, with a harmonic mean of 29.6."]}, "run_times": {"this_property": ["r²SCAN single point with band energies, 5 runs (20 atoms, 162 k-points): from 14 s (bands at 96 k-points) to 28 s (bands at 320 k-points) on 16 vCPUs, summing to 1.8 min.", "BoltzTraP2, band interpolation and Boltzmann transport, 3 runs (20 atoms): from 3 s (12 bands, 45 irreducible k-points) to 3 s (14 bands, 220 irreducible k-points) on 4 vCPUs (Intel Xeon), summing to 9 s.", "Together these used 29 vCPU-minutes."]}}